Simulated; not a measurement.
{"formula": "Ta3VRu2", "space_group": "Cmmm", "property": "plasma frequency and Fermi velocity", "method": {"name": "r²SCAN", "program": "The DFT code and BoltzTraP2 26.3.1", "known_error": "In our tests on 28 metals, its plasma frequencies missed the measured ones by 13% in the median and were mostly too high, most of all in the magnets Fe and FeSn, at 1.7 and 2.6 times the measured."}, "notes": ["BoltzTraP2 interpolated the bands from 3381 irreducible k-points. The sums over the Fermi surface are at 300 K, without spin–orbit coupling. The plasma frequency is Drude's, unscreened. All electrons are taken to have one mean free path λ, which isn't calculated. Correlations that make electrons heavier are left out."], "values": {"plasma_frequency_eV": 3.01, "rms_fermi_velocity_1e5_m_per_s": 3.38, "resistivity_times_mean_free_path_1e-16_ohm_m2": 20.8, "lowest_plasma_frequency_eV": 2.92, "highest_plasma_frequency_eV": 3.13, "resistivity_times_mean_free_path_along_best_axis_1e-16_ohm_m2": 19.2, "resistivity_times_mean_free_path_along_worst_axis_1e-16_ohm_m2": 21.8}, "structure": {"cell": {"a": 4.446, "b": 13.324, "c": 6.305}, "sites": [["Ta", "4k", 0, 0, 0.2451], ["Ta", "8n", 0, 0.3315, 0.2446], ["V", "4i", 0, 0.1658, 0], ["Ru", "2b", 0.5, 0, 0], ["Ru", "2c", 0.5, 0, 0.5], ["Ru", "4j", 0, 0.1656, 0.5]], "relaxed_in": "r²SCAN", "starting_structure": "a calculated one from the Alexandria database"}, "ground_state": {"method": "r²SCAN", "program": "dft", "energy_above_hull_meV_per_atom": 0, "magnetic_order": "none"}, "notes_on_the_results": {"notes": ["The plasma frequency is 3.13 eV along a, 2.97 along b and 2.92 along c, with a root mean square of 3.01. On their own k-mesh, these sums have 0.47 states per eV and atom at the Fermi level.", "The resistivity times λ is 19.2 × 10⁻¹⁶ Ω m² along a, 21.7 along b and 21.8 along c, with a harmonic mean of 20.8."]}, "run_times": {"this_property": ["r²SCAN single point with band energies, 13 runs (12 atoms, 270 k-points): from 9 s (bands at 83 k-points) to 30 s (bands at 846 k-points) on 16 vCPUs (AMD EPYC), summing to 4.5 min.", "BoltzTraP2, band interpolation and Boltzmann transport, 4 runs (12 atoms, 9 bands): from 3 s (83 irreducible k-points) to 9 s (1,222 irreducible k-points) on 4 vCPUs (AMD EPYC), summing to 19 s.", "BoltzTraP2, band interpolation and Boltzmann transport (12 atoms, 9 bands, 3,381 irreducible k-points): 40 s on 32 vCPUs (AMD EPYC).", "Together these used 94 vCPU-minutes."]}}